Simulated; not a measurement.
{"formula": "SrLa2Au6", "space_group": "P6/mmm", "property": "relaxed structure and formation energy", "method": {"name": "r²SCAN", "program": "dft", "known_error": "On alloys and other crystals with few anions or none in our tests, it missed measured formation enthalpies by 0.05 eV per atom and volumes by 1.5% on average. Its competing phases and elements may have used any of our builds. Put on one zero, their energies agreed within 0.13 meV per atom in nine of ten, but about one magnetic run in fifty ended in another state."}, "notes": ["A learned potential took the relaxation's first steps, and DFT finished it. No distortion of lower symmetry was looked for, except any that an order of spins or orbitals brings, so the crystal may be unstable against one.", "The values with spin–orbit coupling rest on a further run, with no atom moved. All the others leave it out.", "The hull is built from a list of measured and predicted phases of these elements, in the same method. Most of those were relaxed by a learned potential and then loosely by DFT, which in a few left the potential's cell as it was.", "In our tests the cohesive energies of 22 transition metals missed by 0.4 eV per atom on average, and a compound carries its elements' errors in proportion.", "The states at the Fermi level are averaged over about 0.1 eV.", "The formation energy is relative to fcc Sr (ferromagnetic in r²SCAN, unlike the real metal; the moments lower that metal by about 8 meV per Sr atom), double hcp La and fcc Au.", "Our list of phases has no other structure of this formula, so none was compared."], "structure": {"cell": {"a": 8.256, "c": 3.742}, "sites": [["Sr", "1a", 0, 0, 0], ["La", "2c", "1/3", "2/3", 0], ["Au", "6k", 0.3336, 0, 0.5]], "relaxed_in": "r²SCAN", "before_relaxation": {"source": "a calculated one from the Alexandria database", "space_group": "P6/mmm", "cell": {"a": 8.346, "c": 3.725}, "sites": [["Sr", "1a", 0, 0, 0], ["La", "2c", "1/3", "2/3", 0], ["Au", "6k", 0.334, 0, 0.5]]}}, "values": {"formation_energy_eV_per_atom": -0.842, "energy_above_hull_meV_per_atom": 12, "cohesive_energy_eV_per_atom": 4.2, "band_gap_eV": 0.0, "states_at_fermi_level_per_eV_per_atom": 0.6, "unenhanced_sommerfeld_coefficient_mJ_per_K2_per_mol_of_atoms": 1.42, "density_g_per_cm3": 11.63, "volume_Å3_per_atom": 24.55, "magnetic_order": "none", "formation_energy_with_spin_orbit_eV_per_atom": -0.849, "band_gap_with_spin_orbit_eV": 0.0, "states_at_fermi_level_with_spin_orbit_per_eV_per_atom": 0.61, "dimensions_of_bonding": 3, "is_polar": false, "nearest_neighbours_Å": {"Au–Au": 2.75, "La–Au": 3.33, "Sr–Au": 3.33}, "neighbours": {"Sr": "12 Au at 3.33 Å and 2 Sr at 3.74 Å", "La": "12 Au at 3.33 Å and 2 La at 3.74 Å", "Au": "3 Au at 2.75 Å, 4 La at 3.33 Å and 2 Sr at 3.33 Å"}, "lowest_mixture_of_other_formulas": [{"formula": "LaAu2", "space_group": "P6/mmm", "share_of_atoms": 0.667, "formation_energy_eV_per_atom": -0.885, "structure_is_by_analogy": true}, {"formula": "SrAu2", "space_group": "Imma", "share_of_atoms": 0.333, "formation_energy_eV_per_atom": -0.793, "structure_is_from": "the Materials Project"}], "energy_above_that_mixture_meV_per_atom": 12}, "notes_on_the_results": {"notes": ["The relaxed crystal is itself among the listed phases, one from Alexandria.", "No lower state came from starting with parallel or opposed spins."]}, "run_times": {"relaxation_and_ground_state": ["The learned potential PET-MAD, first guess at the structure, which DFT may not use (9 atoms): 13 s on 4 vCPUs (Intel Xeon).", "r²SCAN single point, 8 runs (9 atoms): from 12 s (250 k-points, light settings) to 25 s (250 k-points, spin-polarised, light settings) on 4 vCPUs (AMD EPYC), summing to 2.3 min.", "r²SCAN single point, 3 runs (18 atoms, spin-polarised, light settings): from 10 s (5×5×5 k-mesh) to 26 s (180 k-points) on 16 vCPUs (AMD EPYC), summing to 47 s.", "r²SCAN relaxation (9 atoms, 250 k-points, 4 steps): 9 s on 16 vCPUs (AMD EPYC).", "r²SCAN single point with band energies (9 atoms, 275 k-points, bands at 108 k-points): 9 s on 16 vCPUs (AMD EPYC).", "r²SCAN single point with density of states (9 atoms, 128 k-points, 1,024-point k-mesh for the density of states): 18 s on 4 vCPUs (AMD EPYC).", "r²SCAN+SOC single point with density of states (9 atoms, 128 k-points, 1,024-point k-mesh for the density of states): 25 s on 16 vCPUs (AMD EPYC).", "Together these used 35 vCPU-minutes."]}}